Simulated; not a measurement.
{"formula": "Er2CoGa8", "space_group": "P4/mmm", "property": "orbital make-up of the electronic states", "method": {"name": "r²SCAN, with Löwdin's projections of the states", "program": "our DFT code", "known_error": "In our tests on 61 crystals, our DFT code and VASP agreed within 0.05 eV on a centre and 1 point on a share nine times in ten, but another choice of orbitals often changes a share by 10 to 60% of itself, and typically moves a centre by 0.1 eV, or by 0.3 for an early metal's d and 0.7 for a metal's p."}, "notes": ["Our DFT code projects the states on free atoms' orbitals, made orthogonal by Löwdin's method, and our own script averages over energy, so counts and shares are approximate.", "A shell's centre is the mean energy of the middle 80% of its filled states, over all its element's atoms, and its marks are the means around their 10% and 90% points. Its count includes its share of the bonds, so a formally empty shell has one too.", "Energies are from the Fermi level, and states are counted down to −12 eV, or −17 for Er 5d, Ga 4s and Ga 4p. A shell may have gaps between its marks, so its centre is a mean and needn't be a level. Weight in a distant band can pull a mark far out, and the centre too.", "Densities of states are of both spins, and are converged to about 5%, except beside narrow peaks and in dips. Those at the Fermi level are averaged over about 0.1 eV, so beside a steep edge they take in its tail.", "The rest of the states lies in shells that aren't named, such as most elements' outer s, or in no orbital, as between the atoms. Most metals' empty p shells aren't projected on, so their neighbours' counts and shares take in part of that weight.", "The d shell of Er is wide enough to take in part of the neighbours' states, so its weight in the filled states and at the Fermi level can be too high.", "The remaining notes are on the crystal's structure and ground state.", "Er is calculated as trivalent, with its 4f electrons held in the core, so their moment and levels are left out. Its PAW file is pslibrary's, regenerated with an added f projector that was set by agreement with VASP.", "r²SCAN puts the magnetic metals Cr, Fe and Co too low in energy beside many of their compounds, so one that has been made can seem unstable, most of all where that element is among its competing phases."], "values": {"filled_shells": {"Er 5d": {"electrons_per_atom": 2.6, "centre_eV": -3.02, "lower_mark_eV": -7.2, "upper_mark_eV": -0.7}, "Co 3d": {"electrons_per_atom": 8.0, "centre_eV": -1.84, "lower_mark_eV": -3.4, "upper_mark_eV": -0.8}, "Ga 4s": {"electrons_per_atom": 1.1, "centre_eV": -6.53, "lower_mark_eV": -9.8, "upper_mark_eV": -2.7}, "Ga 4p": {"electrons_per_atom": 2.0, "centre_eV": -3.68, "lower_mark_eV": -8.4, "upper_mark_eV": -1.0}}, "states_at_the_fermi_level_per_eV_per_atom": 0.32, "mean_states_per_eV_per_atom_in_ranges_from_the_fermi_level": {"−1.5 to 0 eV": 0.48, "−0.3 to 0 eV": 0.29, "0 to 0.3 eV": 0.35, "0 to 1.5 eV": 0.37}, "shares_at_the_fermi_level_percent": {"Ga 4p": 44, "Er 5d": 20, "Co 3d": 18, "Ga 4s": 15, "the rest": 3}, "states_at_the_fermi_level_per_eV_per_atom_of_its_element": {"Er 5d": 0.35, "Co 3d": 0.64, "Ga 4s": 0.067, "Ga 4p": 0.19}}, "structure": {"cell": {"a": 4.176, "c": 10.925}, "sites": [["Er", "2g", 0, 0, 0.3062], ["Co", "1a", 0, 0, 0], ["Ga", "2e", 0, 0.5, 0.5], ["Ga", "2h", 0.5, 0.5, 0.3028], ["Ga", "4i", 0, 0.5, 0.1165]], "relaxed_in": "r²SCAN", "starting_structure": "a calculated one from the Materials Project"}, "ground_state": {"method": "r²SCAN", "program": "our DFT code", "energy_above_hull_meV_per_atom": 6, "magnetic_order_without_4f_moments": "none"}, "notes_on_the_results": {"notes": ["Within 1.5 eV of the Fermi level the density of states, per eV and atom and averaged over about 0.1 eV, is highest (0.86) at the lower end of that range. Within 1.5 eV of the Fermi level it is lowest (0.28) at −0.25 eV."]}, "run_times": {"this_property": ["Our DFT code, r²SCAN single point with density of states (11 atoms, 324 k-points, 1,536-point k-mesh for the density of states): 25 s on 16 vCPUs (AMD EPYC)."]}}